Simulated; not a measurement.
{"formula": "NbO2", "space_group": "P2_1/c", "property": "infrared spectrum", "method": {"name": "PBEsol+U (U = 3.5 eV on Nb), from the harmonic vibrations at Γ and the Born charges", "program": "dft", "known_error": "In our tests of r²SCAN on 200 measured infrared and Raman lines of 41 crystals, half of the frequencies were within 1.6% and nine in ten within 7%, soft ones worst, but no intensity was compared with a measurement; none of those tests was on a magnet or was in PBEsol+U."}, "notes": ["By symmetry, the optical modes are 9Ag + 9Bg, seen in Raman spectra alone; and 8Au + 7Bu, seen in infrared spectra alone.", "The lines are at their harmonic, transverse frequencies. Stability away from Γ wasn't calculated. Intensities are areas, averaged over directions and for a mole of the formula as it's written. A relative one has the largest as 100, and is null where symmetry forbids the line. Brackets give the direction of the field that is absorbed. Only the main shares of the kinetic energy are given. A line with no motion named may still stretch bonds.", "HSE06, or a U, can also open a gap in a crystal that is really a metal, and an insulator's response then doesn't apply to it.", "The remaining notes are on the crystal's structure and ground state.", "Without a U, r²SCAN can turn an insulating oxide or halide with moments into a metal.", "r²SCAN can give a metal moments that are too large, or that the real one lacks, and can choose the wrong order."], "caution": "Some of these results are doubtful; see the notes after them.", "structure": {"cell": {"a": 5.025, "b": 4.988, "c": 5.328, "beta": 102.84}, "sites": [["Nb", "4e", 0.2156, 0.0543, 0.2933], ["O", "4e", 0.0677, 0.7477, 0.0201], ["O", "4e", 0.4397, 0.1816, 0.6401]], "relaxed_in": "r²SCAN", "starting_structure": "a calculated one from the Alexandria database"}, "values": {"infrared_active_lines": 15, "strongest_line_cm-1": 415, "its_intensity_km_per_mol": 818, "total_intensity_km_per_mol": 3303, "highest_polar_longitudinal_frequency_cm-1": 725, "lines": [{"frequency_cm-1": 113, "symmetry": "Ag", "relative_intensity": null, "raman_active": true, "kinetic_energy": "O 82%, Nb 18%"}, {"frequency_cm-1": 186, "symmetry": "Au (∥ b)", "relative_intensity": 0, "raman_active": false, "kinetic_energy": "Nb 96%"}, {"frequency_cm-1": 187, "symmetry": "Bg", "relative_intensity": null, "raman_active": true, "kinetic_energy": "Nb 84%, O 16%"}, {"frequency_cm-1": 192, "symmetry": "Ag", "relative_intensity": null, "raman_active": true, "kinetic_energy": "Nb 85%"}, {"frequency_cm-1": 210, "symmetry": "Ag", "relative_intensity": null, "raman_active": true, "kinetic_energy": "Nb 88%"}, {"frequency_cm-1": 217, "symmetry": "Bg", "relative_intensity": null, "raman_active": true, "kinetic_energy": "Nb 75%, O 25%"}, {"frequency_cm-1": 237, "symmetry": "Bu (⊥ b)", "relative_intensity": 6, "raman_active": false, "kinetic_energy": "O 93%"}, {"frequency_cm-1": 242, "symmetry": "Bg", "relative_intensity": null, "raman_active": true, "kinetic_energy": "O 64%, Nb 36%"}, {"frequency_cm-1": 245, "symmetry": "Au (∥ b)", "relative_intensity": 0, "raman_active": false, "kinetic_energy": "O 73%, Nb 27%"}, {"frequency_cm-1": 272, "symmetry": "Au (∥ b)", "relative_intensity": 2, "raman_active": false, "kinetic_energy": "Nb 74%, O 26%"}, {"frequency_cm-1": 309, "symmetry": "Bu (⊥ b)", "relative_intensity": 5, "raman_active": false, "kinetic_energy": "Nb 68%, O 32%"}, {"frequency_cm-1": 317, "symmetry": "Ag", "relative_intensity": null, "raman_active": true, "kinetic_energy": "Nb 62%, O 38%"}, {"frequency_cm-1": 330, "symmetry": "Bg", "relative_intensity": null, "raman_active": true, "kinetic_energy": "O 54%, Nb 46%"}, {"frequency_cm-1": 361, "symmetry": "Ag", "relative_intensity": null, "raman_active": true, "kinetic_energy": "O 94%", "motion": "stretches Nb–O"}, {"frequency_cm-1": 364, "symmetry": "Bu (⊥ b)", "relative_intensity": 30, "raman_active": false, "kinetic_energy": "O 80%, Nb 20%"}, {"frequency_cm-1": 366, "symmetry": "Bg", "relative_intensity": null, "raman_active": true, "kinetic_energy": "Nb 53%, O 47%"}, {"frequency_cm-1": 371, "symmetry": "Au (∥ b)", "relative_intensity": 39, "raman_active": false, "kinetic_energy": "O 90%", "motion": "stretches Nb–O"}, {"frequency_cm-1": 414, "symmetry": "Ag", "relative_intensity": null, "raman_active": true, "kinetic_energy": "O 69%, Nb 31%"}, {"frequency_cm-1": 415, "symmetry": "Au (∥ b)", "relative_intensity": 30, "raman_active": false, "kinetic_energy": "O 92%"}, {"frequency_cm-1": 415, "symmetry": "Bu (⊥ b)", "relative_intensity": 100, "raman_active": false, "kinetic_energy": "O 73%, Nb 27%", "motion": "stretches Nb–O"}, {"frequency_cm-1": 427, "symmetry": "Bu (⊥ b)", "relative_intensity": 27, "raman_active": false, "kinetic_energy": "O 82%, Nb 18%", "motion": "stretches Nb–O"}, {"frequency_cm-1": 484, "symmetry": "Ag", "relative_intensity": null, "raman_active": true, "kinetic_energy": "O 94%", "motion": "stretches Nb–O"}, {"frequency_cm-1": 504, "symmetry": "Bg", "relative_intensity": null, "raman_active": true, "kinetic_energy": "O 99%", "motion": "stretches Nb–O"}, {"frequency_cm-1": 518, "symmetry": "Bu (⊥ b)", "relative_intensity": 67, "raman_active": false, "kinetic_energy": "O 91%", "motion": "stretches Nb–O"}, {"frequency_cm-1": 531, "symmetry": "Bg", "relative_intensity": null, "raman_active": true, "kinetic_energy": "O 98%", "motion": "stretches Nb–O"}, {"frequency_cm-1": 536, "symmetry": "Au (∥ b)", "relative_intensity": 14, "raman_active": false, "kinetic_energy": "O 97%", "motion": "stretches Nb–O"}, {"frequency_cm-1": 546, "symmetry": "Ag", "relative_intensity": null, "raman_active": true, "kinetic_energy": "O 97%", "motion": "stretches Nb–O"}, {"frequency_cm-1": 569, "symmetry": "Bg", "relative_intensity": null, "raman_active": true, "kinetic_energy": "O 99%", "motion": "stretches Nb–O"}, {"frequency_cm-1": 578, "symmetry": "Au (∥ b)", "relative_intensity": 46, "raman_active": false, "kinetic_energy": "O 95%", "motion": "stretches Nb–O"}, {"frequency_cm-1": 637, "symmetry": "Ag", "relative_intensity": null, "raman_active": true, "kinetic_energy": "O 97%", "motion": "stretches Nb–O"}, {"frequency_cm-1": 639, "symmetry": "Au (∥ b)", "relative_intensity": 1, "raman_active": false, "kinetic_energy": "O 98%", "motion": "stretches Nb–O"}, {"frequency_cm-1": 652, "symmetry": "Bu (⊥ b)", "relative_intensity": 35, "raman_active": false, "kinetic_energy": "O 98%", "motion": "stretches Nb–O"}, {"frequency_cm-1": 710, "symmetry": "Bg", "relative_intensity": null, "raman_active": true, "kinetic_energy": "O 98%", "motion": "stretches Nb–O"}]}, "ground_state": {"method": "r²SCAN", "program": "dft", "energy_above_hull_meV_per_atom": 53, "magnetic_order": "antiferromagnetic"}, "notes_on_the_results": {"notes": ["In r²SCAN the gap is under 0.3 eV, so the crystal was relaxed again in PBEsol+U, with a U of 3.5 eV on Nb. These results are for that crystal, and the structure that is given is the one from which it began. The new cell is 2.1% larger, and its gap on the k-mesh is 0.97 eV.", "The Born charges, as means over directions and each element's atoms, are 4.92 for Nb and −2.46 for O.", "The crystal has no gap in r²SCAN, and a separate run found one of 0.76 eV in HSE06.", "The remaining notes are on the crystal's structure and ground state.", "The crystal lies 53 meV per atom above another structure of this formula, one from the Materials Project in space group I4_1/a."]}, "run_times": {"this_property": ["PBEsol+U single point, 6 runs (12 atoms, spin-polarised): from 7 s (36 k-points, light settings) to 38 s (280 k-points) on 4 vCPUs (AMD EPYC), summing to 1.8 min.", "PBEsol+U search for the lowest filling of the orbitals, 2 runs (12 atoms, 3×3×3 k-mesh, spin-polarised, light settings): 7 to 34 s each on 4 vCPUs (AMD EPYC).", "PBEsol+U relaxation (12 atoms, 150 k-points, spin-polarised, 7 steps): 20 s on 16 vCPUs (AMD EPYC).", "PBEsol+U single point with band energies, 2 runs (12 atoms, 280 k-points, spin-polarised): 10 s (bands at 23 k-points) and 21 s (bands at 273 k-points) on 16 vCPUs (AMD EPYC).", "PBEsol+U DFPT Γ-point phonons, permittivity and Born charges with their ground state (12 atoms, 168 k-points, 384-point k-mesh for the field's response in a reduced basis, spin-polarised): 8.5 min on 16 vCPUs (AMD EPYC).", "Together these used 2.7 vCPU-hours."]}}